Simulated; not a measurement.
{"formula": "ZnO", "space_group": "P6_3mc", "property": "point defect", "of": {"defect": "Co on Zn's site"}, "method": {"name": "HSE06 supercell at one k-point, with the atoms relaxed from where r²SCAN left them after a search in PBEsol, and corrected for its size", "program": "VASP 6.6.1, with our DFT code for the band gap and the permittivities, and pydefect 0.10.1 for the correction", "known_error": "Twelve levels of V to Ni in five semiconductors, none an oxide or halide, lay 0.2 eV too near the valence band on average and up to 0.75; those tests had no relaxation in the hybrid. This method failed a later check on 3d metals on a host atom's site, though it would have passed without the cases in Ge. It missed 10 of 29 measured levels, and we allowed at most a fifth. With each missed one put at a band edge, it was off by 22% of the gap on average, and a guess of mid-gap by 22%. That leaves out 16 more, which it hadn't settled or hadn't been run for. Of the 14 in hosts other than Ge it missed 1, and was off by 9%, against that guess's 22%."}, "notes": ["Charges from +3 to −1 were calculated, in a supercell of 72 atoms whose images lie 9.7 Å apart. There, at one mean-value k-point, away from Γ, VASP relaxed 25 defect structures with PBEsol, and then, with r²SCAN, the best at each charge that the defect held. A relaxation stops, often at its first step in the second functional, once it is predicted to gain under 4 meV more in the first or 8 meV in the second, and that gain is counted. One that runs out of steps may have up to 50 meV left. The size correction (after Kumagai and Oba) uses a static permittivity of 8.8 to 9.7 by axis.", "Where Co has a partly filled d or f shell, its levels are less sure, since its starting structures and spins are r²SCAN's, and a hybrid too can misplace such a shell.", "Only the nearest neighbours are listed, so longer bonds may be left out.", "The remaining notes are on the crystal's structure and ground state.", "The gap of an oxide of Zn, Cd, In or tetravalent Sn in r²SCAN is often half the real one."], "caution": "Some of these results are doubtful; see the notes after them.", "values": {"host_band_gap_eV": 2.53, "stable_charges": [1, 0], "transition_levels": [{"charges": "+1/0", "above_valence_band_eV": 0.99, "below_conduction_band_eV": 1.54}], "capture_of_a_carrier": {"charge_before": 1, "captures": "electron", "zero_phonon_line_eV": 1.54, "relaxation_energy_eV": 0.93, "mean_phonon_energy_meV": 74, "huang_rhys_factor": 12.5, "classical_barrier_to_nonradiative_capture_eV": 0.1, "emission_peak_if_radiative_eV": null, "emission_width_at_300_K_eV": null}}, "structure": {"cell": {"a": 3.235, "c": 5.212}, "sites": [["Zn", "2b", "1/3", "2/3", 0], ["O", "2b", "1/3", "2/3", 0.3795]], "relaxed_in": "r²SCAN", "starting_structure": "a measured one from the Crystallography Open Database"}, "ground_state": {"method": "r²SCAN", "program": "our DFT code", "energy_above_hull_meV_per_atom": 0, "magnetic_order": "none"}, "notes_on_the_results": {"notes": ["VASP then relaxed the perfect cell and four of the defect's structures in HSE06, on the same lattice. The perfect cell's atoms hardly moved. The valence-band top is the perfect cell's highest level, moved by r²SCAN's step from its k-point to the true top, and the gap of 2.5 eV is HSE06's by our DFT code.", "With r²SCAN, VASP also ran the states that are stable or nearly so in a larger supercell, of 140 atoms whose images lie 12.4 Å apart, but at a charge of +2, a carrier that was held in the first cell didn't stay localised there. So they all keep the first cell's energies, of which that state's is less sure than usual.", "As the Fermi level rises through the gap, the defect's charge goes from +1 to 0. (+1/0) lies 0.99 eV above the valence-band top and 1.54 eV below the conduction-band bottom. No negative state was found to be stable in the gap.", "Counting from the valence-band top, the study from r²SCAN's energies, in the same gap, has (+2/+1) at 0.33 eV; (+1/0) at 1.44 eV. Not all of that study's levels are settled.", "At a charge of +1, with four unpaired electrons and 80% of the atoms' spin on one Co, it has 4 O at 1.86 Å, where Zn had 4 O at 1.97 Å. At a charge of 0, with three unpaired electrons and 93% of the atoms' spin on one Co, it has 4 O at 1.97 Å, where Zn had 4 O at 1.97 Å.", "The defect's own relaxation in HSE06 gained 0.30 eV at +3, 0.20 eV at +2, 0.02 eV at +1 and 0.00 eV at 0.", "At a charge of +1 the defect can capture an electron from the conduction-band bottom, which frees 1.54 eV. The atoms then move, by 1.2 amu^½ Å in mass-weighted distance, and give 0.93 eV to phonons, so the emission peaks at 0.61 eV. Of that relaxation, 0.26 eV is the correction for the cell's size, mostly for the ions' polarisation beyond it. The motion and its forces are only those within the cell. By the forces that set off that motion, the phonons' mean energy is 74 meV, and so the Huang–Rhys factor is 13. That makes the band 0.62 eV wide at half its height in the cold, and 0.66 eV at 300 K. The two states' parabolas cross 0.10 eV up, which is the classical barrier to capture without light. Any error in HSE06's gap passes into these energies. Stiff modes rule the phonons' mean energy, so the Huang–Rhys factor is a lower bound. This isn't the light of a transition within Co's own d or f shells, which wasn't calculated. By these energies so much of what the capture frees goes to phonons that it would hardly give light, so its peak and width are only for information. In our one test, HSE06 put the emission of C in GaN 0.6 eV too low.", "HSE06 often makes so wide a gap too narrow, by a few tenths of an eV or, in the widest, by over 2 eV, so levels may lie further from one edge or both than is given, and one just inside the true gap may be missed."]}, "run_times": {"this_property": ["Our DFT code, r²SCAN single point (4 atoms, 245 k-points): 4 s on 4 vCPUs (Intel Xeon Platinum 8488C).", "Our DFT code, HSE06 single point with band energies (4 atoms, 405 k-points, bands at 1 k-point): 16 s on 16 vCPUs (AMD EPYC).", "Our DFT code, r²SCAN single point with band energies (4 atoms, 486 k-points, bands at 4 k-points): 6 s on 4 vCPUs (Intel Xeon Platinum 8488C).", "Our DFT code, r²SCAN DFPT Γ-point phonons, permittivity and Born charges with their ground state (4 atoms, 600 k-points, 600-point k-mesh for the density and further k-points of its own for the field's response): 44 s on 4 vCPUs (Intel Xeon).", "pydefect, finite-size charge corrections, 31 runs: 2 to 3 s each on 4 vCPUs, summing to 74 s.", "Its runs, timed or not, include those on the perfect crystal, and the semilocal search for the defect's structures."]}}